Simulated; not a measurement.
{"formula": "Ba2PuO3N", "space_group": "Immm", "property": "magnetic ground state among collinear orders", "method": {"name": "r²SCAN", "program": "dft", "known_error": "On compounds of Ce, Yb and the actinides in our tests, it told rightly whether a magnet has a net moment or is an antiferromagnet in 29 of 41, and gave moments to 30 of 43 that have no magnetic order."}, "notes": ["The moments are spins alone, and a site's is that within a sphere whose radius is about 0.4 of its atom's shortest bond.", "A label such as O2 counts that element's sites, in the structure's order.", "The values with spin–orbit coupling rest on a further run, with no atom moved and the spins started along c. All the others leave it out. A small change in an actinide's spin doesn't show that the coupling matters little.", "A partly filled 5f shell has several states in r²SCAN, and a calculation can end in one that is up to 0.1 eV per atom above the lowest, with another gap and another ranking of the magnetic orders.", "The moments on plutonium are the spins alone, without the orbital moment, which opposes the spin and is usually as large or larger. The real moments on plutonium, and their order, may be quite different, or they may vanish.", "The fillings of the 5f orbitals in these states weren't compared, so some of the difference between them may not be a coupling of the spins.", "r²SCAN puts the filled 5f levels of plutonium too high and the empty ones too low, so the real gap may be much wider than r²SCAN's, as it was by 1.5 to 2 eV in our tests of three dioxides."], "caution": "Some of these results are doubtful; see the notes after them.", "structure": {"cell": {"a": 4.193, "b": 4.424, "c": 13.649}, "sites": [["Ba", "4i", 0, 0, 0.3523], ["Pu", "2a", 0, 0, 0], ["O", "2d", 0.5, 0, 0.5], ["O", "4i", 0, 0, 0.1614], ["N", "2b", 0, 0.5, 0.5]], "relaxed_in": "r²SCAN", "starting_structure": "a calculated one from the Alexandria database"}, "values": {"magnetic_order": "antiferromagnetic", "kind_of_order_is_decided_in_this_method": true, "net_moment_μB_per_formula_unit": 0.0, "site_moments_μB": {"Pu": [2.98, -2.98], "O2": [0.05, -0.05]}, "with_spin_orbit": {"sizes_of_spin_moments_μB": {"Pu": 2.62}}, "without_it_on_the_same_k_points": {"sizes_of_spin_moments_μB": {"Pu": 2.98}}, "list_of_orders_from_another_structure_or_filling": [{"order": "the ground state's order (spins opposed in all of the Pu–Pu pairs at 4.20 Å, all at 4.44 Å and half at 7.45 Å)", "energy_meV_per_magnetic_atom": -150}, {"order": "spins opposed in all of the Pu–Pu pairs at 4.20 Å, none at 4.44 Å and half at 7.45 Å", "energy_meV_per_magnetic_atom": -135}, {"order": "spins opposed in none of the Pu–Pu pairs at 4.20 Å, all at 4.44 Å and half at 7.45 Å", "energy_meV_per_magnetic_atom": -31}, {"order": "parallel spins", "energy_meV_per_magnetic_atom": 0}]}, "ground_state": {"method": "r²SCAN", "program": "dft", "energy_above_hull_meV_per_atom": 12}, "notes_on_the_results": {"notes": ["By their coarse meshes of k-points, the list's energies can be several meV off.", "The runs in the list of orders had another structure, spin state or filling of the orbitals than the ground state, so their energies don't measure the coupling of its spins.", "Spins are opposed in all of the Pu–Pu pairs at 4.19 Å and in all at 4.42 Å. The spins form alternating (110) layers, 3.0 Å apart. The pairs that O or N bridges at over 140° are Pu–N–Pu at 4.19 Å (180°), all opposed; and Pu–O–Pu at 4.42 Å (180°), all opposed.", "This is the lowest state found from six collinear starts. The list's distances and energies, per Pu, are from rougher runs with fewer k-points, on the structure to which parallel spins first relaxed. With the two compared states relaxed and with the full k-points, this state lies 125 meV per Pu below parallel spins. The list leaves out further states, from +0.3 up. In the list, the state at 0 is a metal.", "Parallel spins gain 32 meV per Pu by a distortion that changes the crystal's symmetry, to which an opposed order led, and the comparison allows for that. Much of that gain may come from another filling of the f orbitals, and not from the atoms' moves."]}}